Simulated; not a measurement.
{"formula": "Ga4Sb3As", "space_group": "P-43m", "property": "core-level shift in X-ray photoemission", "of": {"line": "Ga 2p", "reference": "gallium, in space group 64"}, "method": {"name": "r²SCAN without spin–orbit coupling, with a core electron taken out of one atom in a supercell of 32 atoms, and the valence electrons relaxed (ΔSCF). Our own script subtracts the reference crystal's result", "program": "VASP 6.6.1, with our DFT code and pydefect 0.10.1 for a charged supercell's images", "known_error": "In our tests on 31 lines of mostly covalent crystals with a gap and no oxygen or halogen, it missed the measured shifts by 0.3 eV on average, usually too high, and by about 0.9 in diamond, AlN and ZnS, while in ionic oxides most shifts were about 1 eV too high."}, "notes": ["The hole leaves the supercell charged. The screening part includes a correction of +0.15 eV for its periodic images, with the electrons' permittivity of 15.0 that our DFT code gives in r²SCAN.", "Counted from the valence band's top, as the known error's measurements of such crystals are too, a shift tells as much of that top as of the atom's charge. Counted from the Fermi level, as most spectra are, the line would lie higher by up to that top's real distance from the conduction band. The top is r²SCAN's, whose error differs between kinds of state, so a small shift between two crystals with unlike tops may be the functional's.", "If the valence band's top is mainly of the p states of Sb, spin–orbit coupling would raise it, and the shift with it, by tenths of an eV.", "A positive shift is a higher binding energy than the reference's. The initial-state part is from the level's depth in the ground state, and the screening part is positive where the hole is screened less well than in the reference. Satellites, vibrations and surfaces are left out.", "The level's depth is from the crystal's own cell, and the screening part from two runs of the supercell with the same settings, with the hole and without. There the hole's atom is a species of its own, and the others may have softer PAW files.", "The reference was calculated at its measured structure.", "The remaining notes are on the crystal's structure and ground state.", "With spin–orbit coupling a gap in r²SCAN+rVV10 is usually too narrow, so it needn't be nearer the real one than the gap without."], "caution": "The crystal's structure or ground state is in some doubt; see the notes after the results.", "values": {"binding_energy_from_the_valence_band_top_eV": 1116.82, "binding_energy_shift_eV": 0.42, "initial_state_part_eV": 0.01, "screening_part_eV": 0.41, "counted_from": "the valence band's top", "reference_counted_from": "the Fermi level"}, "structure": {"cell": {"a": 5.993}, "sites": [["Ga", "4e", 0.241, 0.241, 0.241], ["Sb", "3c", 0, 0.5, 0.5], ["As", "1a", 0, 0, 0]], "relaxed_in": "r²SCAN+rVV10", "starting_structure": "an ordered model of a disordered alloy, made by putting other elements into a structure from the Materials Project or the Crystallography Open Database and relaxing it with the learned potential PET-OMat"}, "ground_state": {"method": "r²SCAN+rVV10", "program": "our DFT code", "energy_above_hull_meV_per_atom": 24, "magnetic_order": "none"}, "notes_on_the_results": {"notes": ["The remaining notes are on the crystal's structure and ground state.", "In r²SCAN+rVV10, a gap as narrow as this crystal's is often half the real one, or less."]}, "run_times": {"this_property": ["Our DFT code, r²SCAN DFPT permittivity and Born charges with their ground state (8 atoms, 256 k-points, 256-point k-mesh for the density and further k-points of its own for the field's response): 31 s on 16 vCPUs (AMD EPYC).", "pydefect, image-charge correction: 2 s on 4 vCPUs (AMD EPYC).", "Its runs, timed or not, include those on its reference."]}}